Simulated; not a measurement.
{"formula": "Zn3MnSe4", "space_group": "P-43m", "property": "magnetocrystalline anisotropy and orbital moments", "method": {"name": "r²SCAN with spin–orbit coupling, in the projected form, by second variation", "program": "dft", "known_error": "On insulators with first-row d³ or high-spin d⁵ ions in our tests, it missed the measured anisotropy by up to 0.35 meV per magnetic atom. On eight of those in the DFT code, second variation missed by up to 0.13 meV, which was half of that crystal's measured value, and gave the wrong sign for one with a tiny anisotropy. r²SCAN has no unique form for spins that can tilt. On 60 random magnets with small cells, in the DFT code but with older PAW data and coarser k-meshes, the spin–orbit part in its multicollinear form, which we trust less, differed from the projected form's by a median of 21%, and had the other sign for 6. In the projected form, second variation came within 10% of self-consistent runs for 56 of the 58 of those that had both."}, "notes": ["The anisotropy is for 0 K, and includes the dipolar energy. We haven't tested the orbital moments against measurements.", "The remaining notes are on the crystal's structure and ground state.", "r²SCAN can choose the wrong magnetic order, or give one to a crystal that really has none."], "caution": "The crystal's structure or ground state is in some doubt; see the notes after the results.", "structure": {"cell": {"a": 5.719}, "sites": [["Zn", "3c", 0, 0.5, 0.5], ["Mn", "1a", 0, 0, 0], ["Se", "4e", 0.2545, 0.2545, 0.2545]], "relaxed_in": "r²SCAN", "starting_structure": "a calculated one, made by putting other elements into a structure from the Materials Project or the Crystallography Open Database and relaxing it with the learned potential PET-OMat"}, "values": {"anisotropy_constant_MJ_per_m3": 0.026, "anisotropy_energy_meV_per_magnetic_atom": 0.031, "easy_axis": "a", "direction_is_clear_of_the_known_error": false, "orbital_moments_μB": {"spins along a": {"Mn": 0.012}, "spins along b": {"Mn": 0.012}}}, "ground_state": {"method": "r²SCAN", "program": "dft", "energy_above_hull_meV_per_atom": 13, "magnetic_order": "antiferromagnetic"}, "notes_on_the_results": {"notes": ["In the calculated order, spins are opposed in 2/3 of the Mn–Mn pairs at 5.72 Å and in 2/3 at 8.09 Å. The real crystal's pattern can be another.", "Spin–orbit coupling is added to the collinear state by second variation. In r²SCAN the spin moments within atomic spheres are Mn ±4.28 μB. Without spin–orbit coupling, and on a rough k-mesh, the gap is about 1.8 eV.", "The easy axis comes out as a. Spins at right angles to it, along b, cost 0.0309 meV per magnetic atom more, so K = 0.0265 MJ/m³, to within about 0.0012 from the k-points and their smearing. K is less than semilocal functionals usually miss by in an insulator, so which direction is easier isn't settled. The order has less symmetry than the crystal, and this is for the domain whose spins are reversed by the shortest step along b and kept by that along a.", "In meV per magnetic atom, the energy along b less that along a is made of +0.0040 from spin–orbit coupling in second variation and +0.0269 from the dipolar fields between the atoms (without a sample's shape). Half the change in each element's spin–orbit energy is Zn +0.0003, Mn +0.0019, Se +0.0019. That splits what two elements cause together equally between them, and would add up to the first part if second order were exact.", "Orbital moments are means over a site's atoms, projected on orthogonalised (Löwdin) atomic orbitals, in second variation, and positive where parallel to the atom's spin.", "The dipolar part is summed over the spin density of the run without spin–orbit coupling. It leaves out each atom's field on itself, taking an atom to be all the points that lie nearest to it. With touching spheres as the atoms, it would be +0.0272 meV per magnetic atom, in place of +0.0269.", "In its projected form, r²SCAN sees the spin density only along the direction that is being tested, so a tilt of the spins away from that direction has no exchange field.", "The finest k-mesh has 288 points, with a smearing of 0.05 eV. The directions are compared by their free energies at that smearing. The PAW data and the cutoff, of 528 eV, are the defaults of the DFT code.", "The remaining notes are on the crystal's structure and ground state.", "Without a U, the gap in r²SCAN of a compound with moments on an open d shell can be several times too narrow."]}, "run_times": {"this_property": ["r²SCAN single point (16 atoms, 36 k-points, spin-polarised): 45 s on 4 vCPUs (Intel Xeon).", "NumPy and SciPy, dipolar sum over the spin density: 17 s on 4 vCPUs (Intel Xeon).", "r²SCAN single point with force-theorem magnetic anisotropy, continued from the converged state (16 atoms, 36 k-points, 288-point k-mesh for the non-self-consistent bands, spin-polarised): 8.5 min on 4 vCPUs (Intel Xeon).", "Together these used 38 vCPU-minutes."]}}